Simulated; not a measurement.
{"formula": "UCo2Si2", "space_group": "I4/mmm", "property": "electric field gradients and quadrupole couplings", "method": {"name": "r²SCAN", "program": "dft", "known_error": "In our tests on 74 crystals, none a known magnet or with a U, 83 quadrupole couplings lay typically 10% from the measured ones, but small ones can be far off, and in four salts with nearly degenerate d orbitals Fe's Mössbauer splittings were mostly 1.6 to 3 times too large."}, "notes": ["The gradients are for atoms at rest. Vzz is the tensor's principal value of largest size. A coupling is the size of eQVzz/h, for the isotope's tabulated quadrupole moment Q (Stone, IAEA, INDC(NDS)-0833, 2021).", "Spin–orbit coupling is left out, which can move the gradients at and beside U. In our tests it moved some heavy elements' by next to nothing, and Bi's in Bi₂Se₃ by over half.", "The gradients are those of the magnetic state, whose order, uneven filling of the orbitals or slight distortion can give a site a gradient or an asymmetry that the structure's symmetry forbids. Where it makes a site's atoms differ, the largest is given. An NQR line leaves out the hyperfine field of that order, which would split it.", "The remaining notes are on the crystal's structure and ground state.", "A partly filled 5f shell has several states in r²SCAN, and a calculation can end in one that is up to 0.1 eV per atom above the lowest, with another gap and another ranking of the magnetic orders. In our tests, r²SCAN's volumes for metals with moments on uranium ran from 4% too small to 7% too large.", "DFT can miss strong correlation in the 5f bands of uranium, so the real states at the Fermi level may be quite different.", "r²SCAN can give a metal moments that are too large, or that the real one lacks, and can choose the wrong order."], "caution": "Some of these results are doubtful; see the notes after them.", "structure": {"cell": {"a": 4.002, "c": 9.23}, "sites": [["U", "2a", 0, 0, 0], ["Co", "4d", 0, 0.5, 0.25], ["Si", "4e", 0, 0, 0.3697]], "relaxed_in": "r²SCAN", "starting_structure": "a calculated one from the Materials Project"}, "values": {"sites": {"U": {"Vzz_1e21_V_per_m2": null}, "Co": {"Vzz_1e21_V_per_m2": -1.48, "asymmetry": 0.0, "Vzz_axis": "along c", "isotope": "59Co", "quadrupole_coupling_size_MHz": 15.0, "highest_NQR_line_MHz": 3.22}, "Si": {"Vzz_1e21_V_per_m2": 2.39, "asymmetry": 0.0}}}, "ground_state": {"method": "r²SCAN", "program": "dft", "energy_above_hull_meV_per_atom": 0, "magnetic_order": "ferrimagnetic"}, "notes_on_the_results": {"notes": ["In 10²¹ V/m², Vzz comes out as −8.78 (asymmetry 0.00) at U. That isn't given as a value, since the f shell may be partly filled, and this calculation can't be relied on for which of its orbitals are filled.", "By Löwdin's projections, Co's d orbitals hold 7.90 electrons, and dxy + dx²−y² − (dxz + dyz)/2 − dz² is −0.03, with z along the axis of Vzz. These counts move charge from anions to cations, so they compare only between sites with like neighbours, and to about 0.03 electron. A positive imbalance makes Vzz more positive, but uneven p orbitals, which aren't counted, often outweigh it.", "At Si, a coarser mesh of k-points may change the gradient by up to a quarter, or by 0.04 × 10²¹ V/m² where it is small.", "The remaining notes are on the crystal's structure and ground state.", "One compound that might be among its lowest competing phases, U₆Co₃₀Si₁₉ (from the Materials Project, space group P6_3/m, with 110 atoms in its primitive cell), went uncalculated, so the energy above the hull may be too low.", "Learned potentials relaxed some other structures of this formula and put them higher, and DFT didn't calculate them, so one may still be lower.", "The ground state's moments on uranium are the spins alone, without the orbital moments that spin–orbit coupling brings. The real moments on uranium, and their order, may be quite different, and in many such metals they vanish."]}, "run_times": {"this_property": ["r²SCAN single point with electric field gradients, 2 runs (5 atoms, spin-polarised): 30 s (3,087 k-points) and 41 s (5,400 k-points) on 16 vCPUs (AMD EPYC).", "r²SCAN single point (5 atoms, 1,152 k-points, spin-polarised): 38 s on 4 vCPUs (AMD EPYC).", "Together these used 21 vCPU-minutes."]}}